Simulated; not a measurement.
{"title": "First ligand exchange, on chlorinated α-Al₂O₃(0001), with 5.1 terminal Cl and 5.1 bridging OH per nm²: InMe₃ binds at O–H and loses Me as CH₄", "sort": "first ligand exchange", "process": "Steps of this sort occur in a precursor's half-cycle of atomic layer deposition. These molecules and this surface are one of many combinations that were calculated for comparison, and need not be a working process.", "equation": "O–H* + InMe₃ → O–InMe₂* + CH₄", "notation": "A star marks what is bound to the surface. Me is methyl.", "surface": "chlorinated α-Al₂O₃(0001), with 5.1 terminal Cl and 5.1 bridging OH per nm²", "molecules": ["InMe₃, trimethylindium (TMIn)", "CH₄, methane"], "series": [{"series": "on several surfaces: InMe₃ binds at X–H and loses Me as CH₄", "what_changes": "the surface", "here": "chlorinated α-Al₂O₃(0001), with 5.1 terminal Cl and 5.1 bridging OH per nm²"}, {"series": "on chlorinated α-Al₂O₃(0001), with 5.1 terminal Cl and 5.1 bridging OH per nm²: MMe₃ binds at O–H and loses Me as CH₄", "what_changes": "the central atom M", "here": "In"}], "method": {"slab": "The slab was cut from the bulk crystal, with 4 Al–O₃–Al layers, of which the lowest is held. One HCl was split at each outer Al. Its back has the same ending, which is held too. The cell has r²SCAN+rVV10's own lattice constants. For this record DFT relaxed all but the 49 held atoms of the slab's 168 (Al₅₆H₁₄O₈₄Cl₁₄), in a periodic cell of 12.58 by 12.58 Å at 120° (1.37 nm²) that is 27.5 Å high. Any DFT that went into making the slab beforehand, as for its lattice constants, was done in our DFT code, another plane-wave PAW code.", "dft": "Plane-wave PAW DFT in VASP 6.6.1, with a cutoff of 500 eV, the Γ point alone, Gaussian smearing of 0.01 eV and a dipole correction. Each gas is one molecule in a box, at the same cutoff. The PAW datasets are VASP's Al, C_GW_new, Cl_h, H_GW, In_d and O_GW_new, whose projectors are applied in real space on slabs. Structures were converged on r²SCAN+rVV10's own forces, to 0.03 eV/Å unless a doubt says otherwise, by our optimiser, in which a learned potential only chooses the next point. Each energy is then a single point from a fresh start, with its total moment held at a whole number. Where a closed shell on a slab had orbitals that polarise easily, or a narrow gap, a start with opposed moments was tried too, and a triplet if that won, if the gap was narrow or, in r²SCAN+rVV10, if one atom had filled and empty levels close together. A molecule with a small gap was tried at other total moments. Other methods began from r²SCAN+rVV10's moments, and on a slab kept an open shell's total. The lowest state is given, and that search can miss a lower one. The values in HSE06-D3(BJ), rev-vdW-DF2 and RPBE are such single points on r²SCAN+rVV10's structures, and not those methods' own minima or saddles. RPBE has no dispersion term, so can put a state that dispersion binds, as it does a large adsorbed molecule, far too high. Short launches in RPBE start each run, seed its spins, and print the charges of r²SCAN+rVV10's orbitals, which they then hold still. Their energies and forces, of which VASP can warn, aren't used.", "search": "Paths were searched with the potential PET-MAD (PET-MAD-S 1.6, learned from r²SCAN without spin), with D3(BJ) added. From 12 choices of reacting atoms it relaxed 240 poses with the bonds half made, tried to climb from 48 of them to saddles, and drove the bonds from 78 other starts, and found 0 paths. The choices were of these sorts: at an OH bonded to three Al, with that group's own hydrogen; at an O atom bonded to three Al, with the proton of a neighbour, an OH bonded to three Al; at an OH bonded to three Al, with that group's own hydrogen, from a start that also touches an O atom bonded to three Al. A second learned potential made 92 further searches for saddles and relaxed 200 poses of the adsorbed gas. The product that is given began as the second potential's proposal. A path, or another reaction altogether, may exist."}, "known_errors": ["This sort of step missed our check against measurements. Against 4 measured apparent activation energies, of silanes with silica's OH and of water with Al–CH₃, with zero-point terms added, r²SCAN+rVV10 was off by 0.27 eV on average (31% of their mean size), and too low in 2. On the same structures the error was 0.26 eV (30%) in HSE06-D3(BJ), 0.28 eV (33%) in rev-vdW-DF2, 0.48 eV (56%) in RPBE. Of 5 differences over 0.3 eV between those cases, r²SCAN+rVV10 had the right sign in 3, and was off by 0.45 eV (55%) on average. One reference was measured in supercritical CO₂, and one is our slope through two measured rates. No barrier of a metal precursor, or on a nitride, was checked. As a rough test of energies, one molecule's ligand exchanges in r²SCAN+rVV10 released this share of a whole cycle's measured heat, which includes the film's condensation: 72% for Al₂O₃. These checks, and any counts of repeated searches, are from calculations in our DFT code, another code. On our DFT code's structures for 81 cases, VASP's barriers and energies differed from that code's by a mean 0.016 eV in r²SCAN+rVV10 (1.4% of their mean size), by 0.009 eV or less in HSE06-D3(BJ) and RPBE (under 1%), and by 0.031 eV in rev-vdW-DF2 (3%). In the 38 quickest of 64 cases that were repeated whole, r²SCAN+rVV10's values differed by a median 0.013 eV (1%). But three of those searches ended with another path or site, and had values up to fourfold, or 1.5 eV, apart.", "In 97 random steps of this kind, searched with one potential, a second search with twice the tries found a path more than 0.1 eV lower, or one with no barrier, in 16, where barriers averaged 0.9 eV. Three slower ones hadn't ended, and neither search can find a mechanism that wasn't among its routes.", "In our DFT code, a finer k-mesh moved barriers and reaction energies by under 0.01 eV on average (under 1%), and by 0.17 eV at most.", "Energies are electronic ones, extrapolated to no smearing, with no zero-point, thermal or entropy terms and no spin–orbit coupling. They hold for this slab and coverage, and the slab's size wasn't varied for this case."], "reacting_bonds": {"where_the_product's_search_began": "at an OH bonded to three Al, with that group's own hydrogen, from a start that also touches an O atom bonded to three Al", "bonds_to_form": ["H158–C170", "In169–O141"], "bonds_to_break": ["O141–H158", "In169–C170"], "pairs_that_the_search_drew_together": ["In169–O128"]}, "outcome": "No path for this step was found, so the barrier is unknown. One search ended thus: “The search with the potential found no path.” The product is the lowest that a separate search with the potential found, relaxed by DFT.", "values": [{"quantity": "barrier", "definition": "No path was found.", "eV": null}, {"quantity": "reaction energy", "definition": "The energy of the products apart less that of the reactants apart. It's negative where the step releases energy.", "eV": {"r²SCAN+rVV10": -1.42, "HSE06-D3(BJ)": -1.35, "rev-vdW-DF2": -1.25, "RPBE": 0.28}, "agreement": "The slab's 3 methods with dispersion agree on the sign, and span 0.17 eV, or 12% of r²SCAN+rVV10's value. RPBE, without dispersion, has the opposite sign to r²SCAN+rVV10."}], "notes": ["HSE06-D3(BJ)'s exact exchange is on VASP's coarser grid (PRECFOCK = Fast). "], "states": {"about": "All of these are r²SCAN+rVV10's, unless a key names another method. An atom's number is its place in the cell, and a bonded neighbour is any atom within about 1.3 times the sum of the covalent radii, which at a saddle can be a mere contact. Stiff vibrations are the harmonic ones above 1300 cm⁻¹, of the atoms around the reacting bonds alone. A slab's gap and edges are those of the whole thin slab at its k-points, surface states and underside included, so they aren't the material's own. Where a molecule has no bound empty level, its LUMO is a state of its box. The dipole is the whole cell's, and is positive where its positive end is on top. Bader's charges are from VASP's smooth valence density, in basins that critic2 found, and in tests lay up to 0.23 e from those of our DFT code (about 6% of Si's, and 10% of H's). ", "in_order": [{"state": "the surface before the step", "is": "a minimum", "lengths_Å": {"O141–H158": 0.97}, "stiff_vibrations_per_cm": [3601], "bonded_neighbours_Å": {"O128": "Al152 1.75, Al123 1.80, Al115 1.86", "O141": "H158 0.97, Al151 1.84, Al122 1.92, Al115 2.11", "H158": "O141 0.97"}, "bader_charges_e": {"O128": -1.65, "O141": -1.52, "H158": 0.66}, "gap_eV": {"r²SCAN+rVV10": 5.96, "HSE06-D3(BJ)": 6.88}, "band_edges_from_the_vacuum_eV": {"r²SCAN+rVV10": {"highest_filled": -8.77, "lowest_empty": -2.81}, "HSE06-D3(BJ)": {"highest_filled": -9.46, "lowest_empty": -2.58}}, "dipole_e_Å": -0.01}, {"state": "the arriving gas", "is": "a molecule of InC₃H₉", "lengths_Å": {"In169–C170": 2.17}, "stiff_vibrations_per_cm": [1442, 1448, 3023, 3103, 3124], "bonded_neighbours_Å": {"In169": "C170 2.17, C174 2.17, C178 2.17", "C170": "H173 1.09, H172 1.09, H171 1.09, In169 2.17"}, "bader_charges_e": {"In169": 1.19, "C170": -0.32}, "homo_lumo_gap_eV": {"r²SCAN+rVV10": 4.72, "HSE06-D3(BJ)": 5.37}}, {"state": "the surface after the step", "is": "a minimum", "lengths_Å": {"In169–O141": 2.54, "In169–O128": 2.36}, "bonded_neighbours_Å": {"O128": "Al152 1.78, Al123 1.87, Al115 1.96, In169 2.36", "O141": "Al151 1.79, Al122 1.87, Al115 1.98, In169 2.54", "In169": "C174 2.14, C178 2.40, O137 2.28, O128 2.36, O141 2.54, Cl164 2.97"}, "bader_charges_e": {"O128": -1.61, "O141": -1.64, "In169": 1.49}, "gap_eV": {"r²SCAN+rVV10": 4.68, "HSE06-D3(BJ)": 5.5}, "band_edges_from_the_vacuum_eV": {"r²SCAN+rVV10": {"highest_filled": -7.8, "lowest_empty": -3.12}, "HSE06-D3(BJ)": {"highest_filled": -8.33, "lowest_empty": -2.82}}, "dipole_e_Å": 0.56, "other_bonds_since_the_reactants": "O137–In169, Al154–C178 and Cl164–In169 formed"}, {"state": "the leaving gas", "is": "a molecule of CH₄", "lengths_Å": {"H158–C170": 1.09}, "bonded_neighbours_Å": {"H158": "C170 1.09", "C170": "H171 1.09, H158 1.09, H172 1.09, H173 1.09"}, "bader_charges_e": {"H158": -0.02, "C170": 0.1}, "homo_lumo_gap_eV": {"r²SCAN+rVV10": 9.68, "HSE06-D3(BJ)": 10.15}}]}, "structures": {"about": "Positions in Å of the reacting groups and the atoms that hold them, with the vacuum along +z. The slab is periodic in its plane, so two bonded atoms may be printed a cell apart. The minima and saddles are r²SCAN+rVV10's.", "the surface before the step": "Al115 0.86 9.85 14.00; Al122 2.75 7.69 14.33; Al123 -1.74 9.24 14.33; O128 -0.19 8.83 15.15; O137 0.69 11.30 15.18; O141 2.38 9.28 15.34; Al151 3.74 10.40 15.89; Al152 0.15 7.29 15.89; Al154 -0.75 11.95 15.89; H158 1.83 9.17 16.14; Cl164 0.12 7.35 17.97", "the surface after the step": "Al115 0.93 9.84 14.04; Al122 2.74 7.76 14.39; Al123 -1.75 9.29 14.33; O128 -0.21 8.88 15.31; O137 0.66 11.33 15.33; O141 2.34 9.32 15.33; Al151 3.72 10.36 15.79; Al152 0.13 7.22 15.84; Al154 -0.81 12.08 16.11; Cl164 -0.06 7.23 17.95; In169 0.72 9.99 17.17; C174 1.56 9.83 19.12; H175 2.36 9.09 19.12; H176 0.73 9.51 19.74; H177 1.93 10.81 19.41; C178 -1.44 10.88 17.75; H179 -2.24 11.64 17.73; H180 -1.97 9.92 17.69; H181 -1.07 11.01 18.77"}, "run_times": ["search for the step's paths with the learned potential PET-MAD and D3(BJ), 2 runs (181 atoms): 16,514 to 18,799 s each on 16 vCPUs (AMD EPYC).", "first guesses at the step's saddles with the learned potential PET-MAD and D3(BJ), 2 runs (181 atoms): 728 to 796 s each on 16 vCPUs (AMD EPYC).", "searches for saddles and their ends with a learned potential, and not DFT, 4 runs (181 atoms): 29 to 368 s each on one shared H100.", "relaxations with a learned potential, and not DFT, 3 runs (176 to 181 atoms): 47 to 64 s each on one shared H100.", "checks of the proposed structures with the learned potential PET-MAD and D3(BJ), 3 runs (181 atoms): 45 to 90 s each on 8 vCPUs (AMD EPYC).", "search for the lowest product with the learned potential PET-MAD and D3(BJ) (181 atoms): 612 s on 16 vCPUs (AMD EPYC).", "r²SCAN+rVV10 relaxation in VASP, with the learned potential PET-MAD choosing the steps, 2 runs (168 to 176 atoms): 358 to 870 s each on 32 vCPUs (AMD EPYC).", "r²SCAN+rVV10 single point in VASP, after a rough start in RPBE, 2 runs (168 to 176 atoms): 425 to 563 s each on 32 vCPUs (AMD EPYC).", "r²SCAN+rVV10 relaxation of a molecule in VASP, with the learned potential PET-MAD choosing the steps, 3 runs (5 to 13 atoms): 75 to 1,842 s each on 8 vCPUs (AMD EPYC).", "r²SCAN+rVV10 single point of a molecule in VASP, after a rough start in RPBE, 3 runs (5 to 13 atoms): 88 to 201 s each on 8 vCPUs (AMD EPYC).", "rev-vdW-DF2 single point of a molecule in VASP, after a rough start in RPBE, 2 runs (5 to 13 atoms): 28 to 94 s each on 8 vCPUs (AMD EPYC, Intel Xeon).", "RPBE single point of a molecule in VASP, after a rough start in RPBE, 2 runs (5 to 13 atoms): 15 to 39 s each on 8 vCPUs (AMD EPYC).", "HSE06-D3(BJ) single point of a molecule in VASP, after a rough start in RPBE, 2 runs (5 to 13 atoms): 24 to 58 s each on 8 vCPUs (AMD EPYC, Intel Xeon).", "rev-vdW-DF2 single point in VASP, after a rough start in RPBE, 2 runs (168 to 176 atoms): 331 to 365 s each on 16 vCPUs (Intel Xeon).", "RPBE single point in VASP, after a rough start in RPBE, 2 runs (168 to 176 atoms): 303 to 314 s each on 16 vCPUs (AMD EPYC).", "HSE06-D3(BJ) single point in VASP, after a rough start in RPBE, 2 runs (168 to 176 atoms): 972 to 1,103 s each on 32 vCPUs (AMD EPYC).", "r²SCAN+rVV10 force constants by finite differences in VASP, 2 runs (168 to 176 atoms): 8,921 to 10,160 s each on 32 vCPUs (AMD EPYC, Intel Xeon).", "r²SCAN+rVV10 force constants by finite differences in VASP, 2 runs (5 to 13 atoms): 440 to 2,768 s each on 8 vCPUs (AMD EPYC)."]}